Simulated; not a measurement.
{"material": "amorphous Ti₅₆Hf₄₄ oxide", "family": "amorphous high-κ oxides", "design": {"base": "Ti", "second": "Hf", "second_percent": 44, "third": null, "third_percent": 0, "fourth": null, "fourth_percent": 0, "nitrogen": 0}, "nominal_atomic_percent": {"Hf": 14.67, "O": 66.67, "Ti": 18.67}, "method": "One cell of this glass, which learned potentials quenched from the melt and DFT then relaxed. One cell's values scatter about the glass's. Springs kept the hot anions from pairing. So fast a quench leaves more disorder than a real glass has, and the composition may really crystallise or unmix. VASP then calculated the cells in r²SCAN+rVV10 at one k-point, without spin. A cell counts as relaxed if no force is over 0.15 eV/Å. A learned potential proposes how the ions follow a strain or a field, and directions in which it slides are pinned. That can leave one cell's modulus a fifth too high. The moduli are Voigt's averages, an upper bound. Neighbours are counted within 1.32 times the cation's usual distance to its three nearest anions, and their means are over the cations. The mean bond length averages each kind of bond's median. The formation energy is from the elements' crystals and molecules, whose runs had their own cutoff and k-meshes, with no correction. The electrons' responses are plain r²SCAN's. The spectrum is of independent electrons on a finer mesh, with the empty bands raised by HSE06's shift. Tauc's line is fitted where α is 30,000 to 200,000 per cm, and no gap is given where it ends well below the cells' lowest transitions. The index is at 633 nm, from ε∞ in a finite field, with that spectrum's dispersion.", "check_against_measurements": {"summary": "Against measurements on dense films and bulk glasses of oxides and oxynitrides, this method's mean error, and its root-mean-square error in a change, were: density 1% low and 5% (45 cases); Young's modulus 18% low and 21% (29 cases); index 1% high and 3% (34 cases); dielectric constant κ 3% low and 37% (76 cases); Tauc gap 13% low and 23% (31 cases, and 1 with no value). Over amorphous materials of all sorts, they were 1% high and 2% for 50 bond lengths, and 1% high and 13% for 53 coordination numbers. No formation energy or thermal conductivity was compared.", "properties": {"density": {"bar": "met", "least_change_taken_as_resolved": "12%"}, "Young's modulus": {"bar": "missed, with an error in a change of 21% (23% among films), against a bar of 11% and 64% for predicting no change", "least_change_taken_as_resolved": "26%"}, "refractive index": {"bar": "missed, with an error in a change of 4.1% among films, against a bar of 3.5% and 19% for predicting no change", "least_change_taken_as_resolved": "7%"}, "dielectric constant κ": {"bar": "missed, with an error in a change of 37% (45% among films), against a bar of 15% and 90% for predicting no change", "least_change_taken_as_resolved": "57%"}, "Tauc gap": {"bar": "missed, with an error in a change of 23%, against a bar of 9% and 39% for predicting no change", "least_change_taken_as_resolved": "26%"}, "mean bond length": {"bar": "missed, with an error in a change of 2.7% among films, against a bar of 2% and 22% for predicting no change", "least_change_taken_as_resolved": "4%"}, "mean coordination number": {"bar": "missed, with an error in a change of 13% (15% among films), against a bar of 10% and 69% for predicting no change", "least_change_taken_as_resolved": "17%"}}}, "atoms_in_the_cell": {"Hf": 15, "O": 68, "Ti": 19}, "density_g_per_cm3": 6.405, "youngs_modulus_gpa": 119.937, "mean_coordination": 5.971, "mean_bond_length_angstrom": 2.013, "formation_energy_ev_per_atom": -3.483, "static_dielectric_constant": 21.463, "refractive_index": 2.236, "tauc_gap_ev": 4.387, "bulk_modulus_gpa": 93.584, "shear_modulus_gpa": 46.617, "electronic_dielectric_constant": 4.773, "hse06_gap_between_levels_at_gamma_ev": 4.35, "failures": [], "structure_from_the_learned_potential": {"cubic_cell_side_angstrom": 10.661, "positions_angstrom": {"Hf": [[1.622, 6.017, 7.868], [10.243, 9.017, 2.753], [3.403, 0.737, 6.537], [6.348, 9.726, 3.402], [6.828, 6.998, 9.319], [2.078, 8.936, 9.038], [3.237, 1.216, 10.058], [1.744, 4.913, 4.583], [7.065, 6.896, 5.973], [4.521, 6.893, 3.788], [8.578, 1.176, 8.203], [2.659, 9.43, 1.67], [9.914, 4.028, 6.764], [6.885, 10.052, 0.194], [10.015, 3.994, 2.35]], "O": [[7.044, 3.122, 1.505], [3.066, 5.704, 1.21], [5.766, 8.668, 9.838], [4.201, 8.551, 2.672], [1.611, 9.407, 3.411], [6.117, 3.303, 9.695], [8.573, 5.077, 5.754], [6.419, 3.472, 4.723], [5.863, 5.815, 2.669], [7.223, 5.679, 7.856], [0.794, 3.367, 5.518], [3.611, 10.22, 8.417], [1.029, 8.221, 7.126], [5.152, 0.711, 10.405], [6.366, 0.473, 1.855], [8.913, 9.636, 0.465], [3.174, 8.242, 0.051], [5.159, 5.831, 9.804], [2.841, 4.887, 6.492], [9.221, 10.199, 7.248], [0.442, 5.78, 6.154], [3.703, 4.774, 4.061], [9.655, 2.035, 6.596], [8.253, 4.919, 2.638], [6.769, 8.475, 1.762], [10.168, 0.416, 2.191], [3.155, 7.253, 8.412], [3.594, 2.265, 8.344], [4.34, 2.419, 5.613], [8.775, 7.774, 9.158], [0.437, 4.67, 0.575], [4.836, 0.387, 4.13], [7.056, 10.449, 8.666], [5.884, 8.183, 4.67], [7.068, 2.257, 7.157], [9.412, 7.393, 1.696], [8.398, 9.675, 3.386], [1.621, 3.671, 2.69], [9.463, 2.599, 3.643], [0.798, 6.982, 9.565], [10.575, 8.071, 4.536], [3.236, 0.759, 1.873], [8.962, 7.511, 6.496], [3.965, 3.046, 0.275], [10.389, 0.149, 4.806], [2.773, 4.92, 9.383], [5.427, 0.25, 6.681], [3.027, 9.547, 5.807], [0.05, 5.518, 3.608], [8.07, 6.999, 4.107], [8.807, 3.424, 8.608], [7.318, 0.792, 4.571], [4.904, 2.782, 2.651], [7.546, 6.199, 0.323], [7.977, 1.154, 10.368], [5.22, 4.163, 7.512], [6.258, 8.094, 7.417], [2.292, 1.338, 4.726], [2.558, 6.983, 4.6], [2.019, 10.428, 10.515], [0.426, 4.404, 8.398], [10.302, 1.387, 9.381], [5.369, 5.924, 5.52], [1.629, 2.618, 10.42], [9.716, 2.654, 0.823], [0.792, 8.616, 1.149], [1.473, 0.853, 7.161], [0.073, 9.34, 9.302]], "Ti": [[9.646, 6.49, 4.868], [1.746, 8.552, 5.118], [7.653, 6.776, 1.991], [4.439, 4.347, 5.763], [3.681, 1.546, 3.462], [6.187, 1.762, 5.577], [2.212, 4.114, 1.0], [4.301, 3.822, 9.092], [10.171, 7.965, 10.521], [0.0, 3.265, 9.921], [0.634, 1.471, 5.731], [9.102, 0.828, 3.772], [6.993, 3.849, 8.251], [3.566, 6.497, 10.222], [6.535, 4.091, 2.981], [9.82, 8.63, 7.695], [9.63, 0.757, 0.364], [5.57, 9.658, 8.086], [5.658, 2.142, 1.017]]}}, "structure_relaxed_by_dft": {"cubic_cell_side_angstrom": 10.662, "positions_angstrom": {"Hf": [[1.622, 6.01, 7.862], [10.236, 9.013, 2.759], [3.4, 0.732, 6.529], [6.354, 9.744, 3.413], [6.828, 7.006, 9.316], [2.067, 8.941, 9.023], [3.245, 1.21, 10.061], [1.742, 4.915, 4.592], [7.057, 6.914, 5.972], [4.509, 6.902, 3.8], [8.578, 1.18, 8.209], [2.647, 9.426, 1.658], [9.919, 4.024, 6.768], [6.899, 10.059, 0.204], [10.015, 4.001, 2.337]], "O": [[7.065, 3.122, 1.5], [3.082, 5.699, 1.211], [5.771, 8.673, 9.849], [4.186, 8.538, 2.664], [1.607, 9.403, 3.407], [6.12, 3.307, 9.685], [8.572, 5.066, 5.752], [6.4, 3.481, 4.721], [5.866, 5.827, 2.687], [7.214, 5.689, 7.848], [0.795, 3.365, 5.52], [3.61, 10.231, 8.425], [1.024, 8.222, 7.133], [5.168, 0.718, 10.414], [6.384, 0.477, 1.864], [8.926, 9.625, 0.48], [3.152, 8.241, 0.038], [5.164, 5.836, 9.791], [2.837, 4.895, 6.487], [9.205, 10.197, 7.258], [0.428, 5.772, 6.163], [3.704, 4.771, 4.058], [9.663, 2.028, 6.598], [8.251, 4.919, 2.639], [6.768, 8.484, 1.773], [10.174, 0.405, 2.189], [3.151, 7.254, 8.411], [3.596, 2.263, 8.346], [4.342, 2.417, 5.629], [8.759, 7.786, 9.165], [0.441, 4.667, 0.579], [4.833, 0.398, 4.136], [7.053, 10.468, 8.682], [5.875, 8.197, 4.67], [7.079, 2.252, 7.147], [9.407, 7.388, 1.7], [8.402, 9.673, 3.386], [1.622, 3.677, 2.692], [9.482, 2.594, 3.635], [0.782, 6.987, 9.557], [10.573, 8.055, 4.534], [3.24, 0.751, 1.863], [8.959, 7.508, 6.502], [3.975, 3.053, 0.267], [10.392, 0.139, 4.794], [2.78, 4.926, 9.383], [5.428, 0.254, 6.689], [3.025, 9.537, 5.808], [0.038, 5.502, 3.619], [8.062, 7.002, 4.112], [8.804, 3.422, 8.599], [7.318, 0.797, 4.566], [4.909, 2.781, 2.643], [7.524, 6.207, 0.332], [8.004, 1.148, 10.379], [5.216, 4.158, 7.507], [6.268, 8.114, 7.426], [2.301, 1.334, 4.727], [2.545, 6.982, 4.596], [2.009, 10.427, 10.51], [0.434, 4.395, 8.399], [10.315, 1.388, 9.361], [5.371, 5.925, 5.521], [1.645, 2.614, 10.427], [9.744, 2.633, 0.826], [0.783, 8.616, 1.148], [1.47, 0.839, 7.157], [0.062, 9.336, 9.308]], "Ti": [[9.634, 6.477, 4.874], [1.732, 8.556, 5.113], [7.636, 6.791, 1.997], [4.444, 4.349, 5.75], [3.677, 1.549, 3.449], [6.185, 1.759, 5.587], [2.227, 4.117, 1.007], [4.3, 3.818, 9.086], [10.168, 7.954, 10.539], [0.022, 3.257, 9.923], [0.628, 1.47, 5.727], [9.101, 0.828, 3.768], [6.995, 3.859, 8.239], [3.574, 6.502, 10.216], [6.542, 4.103, 2.986], [9.81, 8.629, 7.706], [9.667, 0.74, 0.353], [5.568, 9.67, 8.1], [5.674, 2.154, 1.014]]}}, "run_times": ["melt and quench on the learned potential PET-MAD-S 1.6 (with VASP's single points, to correct its pressure), 6 runs (102 atoms): 3,447 to 7,323 s each on 4 vCPUs (AMD EPYC, Intel Xeon).", "r²SCAN+rVV10 relaxation in VASP, 6 runs (102 atoms): 439 to 12,336 s each on 16 vCPUs (AMD EPYC).", "r²SCAN response to a field in VASP, 4 runs (102 atoms): 1,442 to 2,454 s each on 16 vCPUs (AMD EPYC).", "r²SCAN+rVV10 force constants in VASP, 4 runs (102 atoms): 673 to 1,512 s each on 16 vCPUs (AMD EPYC, Intel Xeon).", "r²SCAN+rVV10 elastic constants in VASP, 5 runs (102 atoms): 1,210 to 1,732 s each on 16 vCPUs (AMD EPYC, Intel Xeon).", "HSE06 levels in VASP, 4 runs (102 atoms): 211 to 341 s each on 16 vCPUs (AMD EPYC, Intel Xeon).", "r²SCAN optical spectrum in VASP, 4 runs (102 atoms): 690 to 1,049 s each on 16 vCPUs (AMD EPYC)."]}